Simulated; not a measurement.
{"formula": "V2AlC", "space_group": "P6_3/mmc", "property": "relaxed structure and ground state", "method": {"name": "PBE0", "program": "dft", "in_general": "The crystal is relaxed with density functional theory in a plane-wave PAW code, using PBE0, a hybrid functional with a quarter of exact exchange, with spin. DFT starts from a learned potential's guess (PET-MAD or PET-OMat) where that lies near the starting structure, and from the starting structure too where the guess goes far. A few collinear magnetic orders are tried wherever a moment survives, and the relaxation keeps the starting symmetry unless such an order lowers it. All this is at 0 K, for perfectly ordered crystals, without zero-point energy, spin–orbit coupling, a Hubbard U or long-range dispersion forces. Here r²SCAN relaxes each crystal first and searches its magnetic orders. PBE0 then relaxes it again on a coarser k-mesh, and its energy is corrected to the usual mesh by the change that r²SCAN shows between the two. In HSE06, where we tested it, that leaves an error of about 2 meV per atom in an insulator, and up to 20 in a metal. Where both functionals give a crystal no moments and a gap of over 0.15 eV, and r²SCAN shows that the coarser mesh displaces its structure, that is corrected in the same way."}, "notes": ["PBE0 began from r²SCAN's result, and ran on a coarser k-mesh. Its energy is corrected to the usual mesh by the change that r²SCAN shows between the two, which in a metal leaves it uncertain by 5 to 20 meV per atom."], "structure": {"cell": {"a": 2.869, "c": 13.012}, "sites": [["V", "4f", "1/3", "2/3", 0.5848], ["Al", "2c", "1/3", "2/3", 0.25], ["C", "2a", 0, 0, 0]], "relaxed_in": "PBE0", "starting_structure": "a calculated one from the Materials Project", "before_relaxation": {"space_group": "P6_3/mmc", "cell": {"a": 2.888, "c": 13.105}, "sites": [["V", "4f", "1/3", "2/3", 0.5864], ["Al", "2c", "1/3", "2/3", 0.25], ["C", "2a", 0, 0, 0]]}}, "values": {"volume_Å3_per_atom": 11.59, "density_g_per_cm3": 5.05, "formation_energy_eV_per_atom": -0.63, "band_gap_eV": 0.0, "magnetic_order": "none"}, "notes_on_the_results": {"notes": ["Relaxed V₂AlC: space group P6_3/mmc, 8 atoms in the primitive cell, 11.59 Å³ per atom, 5.05 g/cm³", "Neighbours: V has 3 C at 1.99 Å, 3 Al at 2.71 Å and 9 V (3 at 2.76 and 6 at 2.87 Å). Al has 6 V at 2.71 Å and 6 Al at 2.87 Å [anticuboctahedron]. C has 6 V at 1.99 Å [CV₆ octahedron].", "Formation energy: −0.630 eV per atom, from bcc V (space group Im-3m, ferromagnetic in the lowest state that our search found in PBE0, unlike the real metal), fcc Al (space group Fm-3m) and graphite (space group P6_3/mmc).", "Magnetism: no moments. No lower state with moments came from a search in r²SCAN, or from a start with high spins in PBE0.", "r²SCAN had relaxed the crystal to 11.82 Å³ per atom.", "Band gap (PBE0): none, so it is a metal."]}, "run_times": {"this_calculation": ["r²SCAN single point, 13 runs: from 5 s (8 atoms, 162 k-points) to 14 s (16 atoms, 216 k-points, spin-polarised, light settings) on 4 vCPUs, summing to 2.1 min.", "r²SCAN relaxation, 2 runs (8 atoms): 13 s (1,156 k-points, 5 steps) and 20 s (507 k-points, 6 steps) on 4 vCPUs (Intel Xeon).", "PBE0 single point, 3 runs (8 atoms, 162 k-points): from 73 s to 3.0 min (spin-polarised) on 16 vCPUs, summing to 6.3 min.", "PBE0 relaxation (8 atoms, 162 k-points, 5 steps): 2.1 min on 16 vCPUs (AMD EPYC).", "Together these used 2.4 vCPU-hours."]}}